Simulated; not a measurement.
{"series": "Core levels of the products of the adsorption of chlorinating gases on bare Cu(100)", "what_changes": "the gas", "about": "These values are gathered from the members' own records, and the series may have further members that aren't given here. A pair of members is compared in the methods that have both. The methods disagree on it if two put it in opposite orders, each by more than any stated margin, and it's otherwise too close to tell if one is within that margin. Signs are counted likewise. A percentage is null where the mean size is within the margin. Agreement between methods doesn't show that they're right.", "quantities": [{"quantity": "Cl 2p3/2 binding energy from the Fermi level, in eV", "methods_and_checks": ["Plane-wave PAW DFT in VASP 6.6.1, as the difference of total energies with and without a core hole, corrected on a surface for the hole's periodic images. Each functional takes the same structure, which r²SCAN+rVV10 in our DFT code relaxed, mostly from a learned potential's proposal. Each element's binding energies are tied to one measured line, so the functionals' agreement on their size shows little, and it's their changes between members that test them. The runs have a frozen core, and on our test molecules r²SCAN's 2p shifts of Al, Si, P and S were on average 6 to 7% larger than all-electron PySCF's, by up to 0.6 eV, and some metals' were off by as large a share or more. A small shift whose initial- and final-state parts nearly cancel can be off by a larger one. A member with unlike atoms of an element gives the sort that its note names. Unless the quantity names an element, that atom can be of another element from one member to the next, as the one that binds comes first. Outside metals each face has its own zero, its vacuum level, so a change of binding energy between faces includes that of their potentials, and spectra wouldn't show it as it stands. Members can differ in their site and coverage, and their own records have the known errors."], "members": [{"member": "HCl", "note": "2p3/2 of Cl, bonded to 4 Cu of the surface", "r²SCAN": 198.68, "RPBE": 198.73, "PBEsol": 198.74}, {"member": "Cl2", "note": "2p3/2 of Cl, bonded to 4 Cu of the surface", "r²SCAN": 198.71, "RPBE": 198.75, "PBEsol": 198.75}], "agreement": {"margin": 0.1, "all methods": {"on_each_member's_sign": {"agree": 2, "disagree": 0}, "on_each_pair's_order": {"agree": 0, "disagree": 0, "too_close_to_tell": 1}}, "RPBE against r²SCAN": {"on_each_member's_sign": {"agree": 2, "disagree": 0}, "on_each_pair's_order": {"agree": 0, "disagree": 0, "too_close_to_tell": 1}, "mean_difference": 0.045, "mean_absolute_difference_as_percent_of_the_mean_size": 0.0, "mean_absolute_difference_in_changes_between_members_as_percent_of_their_mean_size": null}, "PBEsol against r²SCAN": {"on_each_member's_sign": {"agree": 2, "disagree": 0}, "on_each_pair's_order": {"agree": 0, "disagree": 0, "too_close_to_tell": 1}, "mean_difference": 0.05, "mean_absolute_difference_as_percent_of_the_mean_size": 0.0, "mean_absolute_difference_in_changes_between_members_as_percent_of_their_mean_size": null}}}, {"quantity": "shift of the named atom's line from the free molecule's, in eV", "methods_and_checks": ["Plane-wave PAW DFT in VASP 6.6.1, as the difference of total energies with and without a core hole, corrected on a surface for the hole's periodic images. Each functional takes the same structure, which r²SCAN+rVV10 in our DFT code relaxed, mostly from a learned potential's proposal. Each element's binding energies are tied to one measured line, so the functionals' agreement on their size shows little, and it's their changes between members that test them. The runs have a frozen core, and on our test molecules r²SCAN's 2p shifts of Al, Si, P and S were on average 6 to 7% larger than all-electron PySCF's, by up to 0.6 eV, and some metals' were off by as large a share or more. A small shift whose initial- and final-state parts nearly cancel can be off by a larger one. A member with unlike atoms of an element gives the sort that its note names. Unless the quantity names an element, that atom can be of another element from one member to the next, as the one that binds comes first. Outside metals each face has its own zero, its vacuum level, so a change of binding energy between faces includes that of their potentials, and spectra wouldn't show it as it stands. Members can differ in their site and coverage, and their own records have the known errors."], "members": [{"member": "HCl", "note": "2p3/2 of Cl, bonded to 4 Cu of the surface; counted from free HCl's Cl bonded to H", "r²SCAN": -4.12, "RPBE": -4.28, "PBEsol": -3.97}, {"member": "Cl2", "note": "2p3/2 of Cl, bonded to 4 Cu of the surface; counted from free Cl2's Cl bonded to Cl", "r²SCAN": -4.63, "RPBE": -4.71, "PBEsol": -4.47}], "agreement": {"margin": 0.1, "all methods": {"on_each_member's_sign": {"agree": 2, "disagree": 0}, "on_each_pair's_order": {"agree": 1, "disagree": 0}}, "RPBE against r²SCAN": {"on_each_member's_sign": {"agree": 2, "disagree": 0}, "on_each_pair's_order": {"agree": 1, "disagree": 0}, "mean_difference": -0.12, "mean_absolute_difference_as_percent_of_the_mean_size": 2.7, "mean_absolute_difference_in_changes_between_members_as_percent_of_their_mean_size": 15.7}, "PBEsol against r²SCAN": {"on_each_member's_sign": {"agree": 2, "disagree": 0}, "on_each_pair's_order": {"agree": 1, "disagree": 0}, "mean_difference": 0.155, "mean_absolute_difference_as_percent_of_the_mean_size": 3.5, "mean_absolute_difference_in_changes_between_members_as_percent_of_their_mean_size": 2.0}}}, {"quantity": "shift from the substrate's own line, of a surface atom that the species has changed, in eV", "methods_and_checks": ["Plane-wave PAW DFT in VASP 6.6.1, as the difference of total energies with and without a core hole, corrected on a surface for the hole's periodic images. Each functional takes the same structure, which r²SCAN+rVV10 in our DFT code relaxed, mostly from a learned potential's proposal. Each element's binding energies are tied to one measured line, so the functionals' agreement on their size shows little, and it's their changes between members that test them. The runs have a frozen core, and on our test molecules r²SCAN's 2p shifts of Al, Si, P and S were on average 6 to 7% larger than all-electron PySCF's, by up to 0.6 eV, and some metals' were off by as large a share or more. A small shift whose initial- and final-state parts nearly cancel can be off by a larger one. A member with unlike atoms of an element gives the sort that its note names. Unless the quantity names an element, that atom can be of another element from one member to the next, as the one that binds comes first. Outside metals each face has its own zero, its vacuum level, so a change of binding energy between faces includes that of their potentials, and spectra wouldn't show it as it stands. Members can differ in their site and coverage, and their own records have the known errors."], "members": [{"member": "HCl", "note": "2p3/2 of surface Cu bonded to H and 8 Cu, and to Cl of the species", "r²SCAN": -0.12, "RPBE": -0.13, "PBEsol": -0.12}, {"member": "Cl2", "note": "2p3/2 of surface Cu bonded to 8 Cu, and to Cl of the species", "r²SCAN": -0.26, "RPBE": -0.28, "PBEsol": -0.28}], "agreement": {"margin": 0.1, "all methods": {"on_each_member's_sign": {"agree": 2, "disagree": 0}, "on_each_pair's_order": {"agree": 1, "disagree": 0}}, "RPBE against r²SCAN": {"on_each_member's_sign": {"agree": 2, "disagree": 0}, "on_each_pair's_order": {"agree": 1, "disagree": 0}, "mean_difference": -0.015, "mean_absolute_difference_as_percent_of_the_mean_size": 7.9, "mean_absolute_difference_in_changes_between_members_as_percent_of_their_mean_size": 7.1}, "PBEsol against r²SCAN": {"on_each_member's_sign": {"agree": 2, "disagree": 0}, "on_each_pair's_order": {"agree": 1, "disagree": 0}, "mean_difference": -0.01, "mean_absolute_difference_as_percent_of_the_mean_size": 5.3, "mean_absolute_difference_in_changes_between_members_as_percent_of_their_mean_size": 14.3}}}]}